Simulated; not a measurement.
{"formula": "La3Y2Bi3", "space_group": "P6_3/mcm", "property": "orbital make-up of the electronic states", "method": {"name": "r²SCAN+rVV10, with Löwdin's projections of the states", "program": "our DFT code", "known_error": "In our tests on 61 crystals, our DFT code and VASP agreed within 0.05 eV on a centre and 1 point on a share nine times in ten, but another choice of orbitals often changes a share by 10 to 60% of itself, and typically moves a centre by 0.1 eV, or by 0.3 for an early metal's d and 0.7 for a metal's p."}, "notes": ["Our DFT code projects the states on free atoms' orbitals, made orthogonal by Löwdin's method, and our own script averages over energy, so counts and shares are approximate.", "A shell's centre is the mean energy of the middle 80% of its filled states, over all its element's atoms, and its marks are the means around their 10% and 90% points. Its count includes its share of the bonds, so a formally empty shell has one too.", "Energies are from the Fermi level, and states are counted down to −12 eV, or −17 for La 5d, Y 4d, Bi 6s and Bi 6p. A shell may have gaps between its marks, so its centre is a mean and needn't be a level. Weight in a distant band can pull a mark far out, and the centre too.", "Densities of states are of both spins, and are converged to about 5%, except beside narrow peaks and in dips. Those at the Fermi level are averaged over about 0.1 eV, so beside a steep edge they take in its tail.", "The rest of the states lies in shells that aren't named, such as most elements' outer s, or in no orbital, as between the atoms. Most metals' empty p shells aren't projected on, so their neighbours' counts and shares take in part of that weight.", "The d shells of La and Y are wide enough to take in part of the neighbours' states, so their weight in the filled states and at the Fermi level can be too high.", "The f shell of La is empty in the free atom, so its count is mixed in from other states, and its weight in the filled states and at the Fermi level depends much on the projection.", "These states are calculated without spin–orbit coupling, which would split Bi 6p.", "The remaining notes are on the crystal's structure and ground state.", "r²SCAN+rVV10 can give a metal moments that are too large, or that the real one lacks, and can choose the wrong order."], "caution": "The crystal's structure or ground state is in some doubt; see the notes after the results.", "structure": {"cell": {"a": 9.464, "c": 6.618}, "sites": [["La", "6g", 0.2493, 0, 0.25], ["Y", "4d", "1/3", "2/3", 0], ["Bi", "6g", 0.6068, 0, 0.25]], "relaxed_in": "r²SCAN+rVV10", "starting_structure": "a calculated one from the Alexandria database"}, "values": {"filled_shells": {"La 5d": {"electrons_per_atom": 2.2, "centre_eV": -1.64, "lower_mark_eV": null, "upper_mark_eV": -0.2}, "La 4f": {"electrons_per_atom": 0.1, "centre_eV": -1.61, "lower_mark_eV": -4.2, "upper_mark_eV": -0.2}, "Y 4d": {"electrons_per_atom": 2.1, "centre_eV": -1.76, "lower_mark_eV": null, "upper_mark_eV": -0.2}, "Bi 6s": {"electrons_per_atom": 1.6, "centre_eV": -11.15, "lower_mark_eV": -11.5, "upper_mark_eV": -10.4}, "Bi 6p": {"electrons_per_atom": 3.6, "centre_eV": -2.8, "lower_mark_eV": -4.0, "upper_mark_eV": -1.6}}, "states_at_the_fermi_level_per_eV_per_atom": 0.71, "mean_states_per_eV_per_atom_in_ranges_from_the_fermi_level": {"−1.5 to 0 eV": 0.54, "−0.3 to 0 eV": 0.71, "0 to 0.3 eV": 0.75, "0 to 1.5 eV": 1.11}, "shares_at_the_fermi_level_percent": {"La 5d": 48, "Y 4d": 37, "La 4f": 4, "Bi 6p": 4, "the rest": 7}, "states_at_the_fermi_level_per_eV_per_atom_of_its_element": {"La 5d": 0.91, "La 4f": 0.075, "Y 4d": 1.05, "Bi 6s": 0.006, "Bi 6p": 0.073}}, "ground_state": {"method": "r²SCAN+rVV10", "program": "our DFT code", "energy_above_hull_meV_per_atom": 36, "magnetic_order": "antiferromagnetic", "kind_of_order_is_decided_in_this_method": false}, "notes_on_the_results": {"notes": ["Part of La 5d lies far down, among the s bands, which pull its lower mark down to −5.6 eV, so that isn't given as a value.", "Part of Y 4d lies far down, among the s bands, which pull its lower mark down to −5.8 eV, so that isn't given as a value.", "Within 1.5 eV of the Fermi level the density of states, per eV and atom and averaged over about 0.1 eV, is highest (2.20) at the upper end of that range. Within 1.5 eV of the Fermi level it is lowest (0.052) at −1.15 eV.", "The remaining notes are on the crystal's structure and ground state.", "The magnetic order is undecided, since the lowest states are too close to rank with confidence."]}, "run_times": {"this_property": ["Our DFT code, r²SCAN+rVV10 single point with density of states (32 atoms, 72 k-points, 280-point k-mesh for the density of states, spin-polarised): 14 min on 16 vCPUs (AMD EPYC)."]}}